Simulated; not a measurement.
{"formula": "BiCrF6", "space_group": "R-3", "property": "effective masses", "method": {"name": "r²SCAN+U without spin–orbit coupling or phonons, as the bare bands' conductivity masses, averaged over each edge's carriers at 300 K", "program": "The DFT code and BoltzTraP2 26.3.1"}, "notes": ["A carrier's mass is the harmonic mean over directions.", "The distance to the next band is the least at one k-point, among the states within 0.1 eV of the edge.", "A density-of-states mass is that of one band with both spins which would hold as many carriers.", "Spin–orbit coupling on its heavy atoms can change the masses markedly.", "The moments are held in their order, which a real crystal may have lost at 300 K. Another order, even of nearly the same energy, can halve or double a heavy mass.", "These masses can depend strongly on the U, and with the same U two codes differed by a quarter in one of our tests. Real carriers in such a crystal may hop as small polarons, which are left out.", "Coordinates of k are in the reciprocal axes of the conventional cell.", "The remaining notes are on the crystal's structure and ground state.", "In our tests on five chlorides and bromides, the gap in r²SCAN with a U was up to 1.5 eV too narrow. We have tested no fluoride, whose gap may be several eV too narrow.", "With spin–orbit coupling a gap in r²SCAN+U is usually too narrow, so it needn't be nearer the real one than the gap without.", "r²SCAN+U can choose the wrong magnetic order, or give one to a crystal that really has none."], "caution": "Some of these results are doubtful; see the notes after them.", "values": {"electron_mass_mₑ": 1.2, "electron_masses_by_direction_mₑ": {"in the ab plane": 1.2, "along c": 1.2}, "electron_density_of_states_mass_mₑ": 1.9, "effective_density_of_conduction_states_at_300_K_per_cm3": 6.5e+19, "conduction_bottom_at": "zone-boundary point k = (0.5, 0, 0.5)", "distance_to_the_next_conduction_band_of_its_spin_eV": 0.28, "distance_to_the_conduction_bottom_of_the_other_spin_eV": 0.77, "hole_mass_mₑ": 3.6, "hole_masses_by_direction_mₑ": {"in the ab plane": 3.9, "along c": 3.0}, "hole_density_of_states_mass_mₑ": 4.6, "effective_density_of_valence_states_at_300_K_per_cm3": 2.5e+20, "valence_top_at": "zone-boundary point k = (0, 0.5, 1)", "distance_to_the_next_valence_band_of_its_spin_eV": 0.14, "distance_to_the_valence_top_of_the_other_spin_eV": 1.18}, "structure": {"cell": {"a": 5.264, "c": 14.64}, "sites": [["Bi", "3a", 0, 0, 0], ["Cr", "3b", 0, 0, 0.5], ["F", "18f", 0.0037, 0.2966, 0.5764]], "relaxed_in": "r²SCAN+U (U = 1 eV on Cr)", "starting_structure": "a calculated one from the Alexandria database"}, "ground_state": {"method": "r²SCAN+U", "program": "dft", "energy_above_hull_meV_per_atom": 43, "magnetic_order": "ferromagnetic", "kind_of_order_is_decided_in_this_method": false}, "notes_on_the_results": {"notes": ["The remaining notes are on the crystal's structure and ground state.", "The magnetic order is undecided, since the lowest states are too close to rank with confidence.", "The gap depends on the order: in r²SCAN+U and on the same k-points, another state, with opposed spins and no net moment, has a gap that is 0.11 eV wider."], "on_the_method": {"known_error": "We have no test on magnets or on bands as narrow as its holes', whose masses depend strongly on the functional and the U, and whose real carriers often hop as small polarons."}}, "run_times": {"this_property": ["r²SCAN+U single point with band energies, 5 runs (8 atoms, 400 k-points, spin-polarised): from 11 s (bands at 78 k-points) to 18 s (bands at 320 k-points) on 16 vCPUs (AMD EPYC), summing to 81 s.", "BoltzTraP2, band interpolation and Boltzmann transport (8 atoms, 5 bands, 606 irreducible k-points): 8 s on 4 vCPUs (AMD EPYC).", "Together these used 22 vCPU-minutes."]}}